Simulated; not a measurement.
{"formula": "MnNi5Pt2", "space_group": "Pbam", "property": "orbital make-up of the electronic states", "method": {"name": "r²SCAN, with Löwdin's projections of the states", "program": "our DFT code", "known_error": "In our tests on 61 crystals, our DFT code and VASP agreed within 0.05 eV on a centre and 1 point on a share nine times in ten, but another choice of orbitals often changes a share by 10 to 60% of itself, and typically moves a centre by 0.1 eV, or by 0.3 for an early metal's d and 0.7 for a metal's p."}, "notes": ["Our DFT code projects the states on free atoms' orbitals, made orthogonal by Löwdin's method, and our own script averages over energy, so counts and shares are approximate.", "A shell's centre is the mean energy of the middle 80% of its filled states, over all its element's atoms, and its marks are the means around their 10% and 90% points. Its count includes its share of the bonds, so a formally empty shell has one too.", "Energies are from the Fermi level, and states are counted down to −12 eV. A shell may have gaps between its marks, so its centre is a mean and needn't be a level. Weight in a distant band can pull a mark far out, and the centre too.", "Densities of states are of both spins, and are converged to about 5%, except beside narrow peaks and in dips. Those at the Fermi level are averaged over about 0.1 eV, so beside a steep edge they take in its tail.", "The rest of the states lies in shells that aren't named, such as most elements' outer s, or in no orbital, as between the atoms. Most metals' empty p shells aren't projected on, so their neighbours' counts and shares take in part of that weight.", "These states are calculated without spin–orbit coupling, which would split Pt 5d.", "The remaining notes are on the crystal's structure and ground state.", "r²SCAN can give a metal moments that are too large, or that the real one lacks, and can choose the wrong order."], "structure": {"cell": {"a": 5.166, "b": 10.381, "c": 3.66}, "sites": [["Mn", "2a", 0, 0, 0], ["Ni", "2c", 0, 0.5, 0], ["Ni", "4g", -0.0014, 0.2491, 0], ["Ni", "4h", 0.2478, 0.6263, 0.5], ["Pt", "4h", 0.245, 0.3719, 0.5]], "relaxed_in": "r²SCAN", "starting_structure": "a calculated one from the Alexandria database"}, "values": {"filled_shells": {"Mn 3d": {"electrons_per_atom": 5.6, "centre_eV": -2.67, "lower_mark_eV": -5.0, "upper_mark_eV": -0.8}, "Ni 3d": {"electrons_per_atom": 8.8, "centre_eV": -2.06, "lower_mark_eV": -4.3, "upper_mark_eV": -0.7}, "Pt 5d": {"electrons_per_atom": 9.1, "centre_eV": -3.82, "lower_mark_eV": -5.6, "upper_mark_eV": -1.0}}, "states_at_the_fermi_level_per_eV_per_atom": 0.75, "mean_states_per_eV_per_atom_in_ranges_from_the_fermi_level": {"−1.5 to 0 eV": 1.74, "−0.3 to 0 eV": 0.92, "0 to 0.3 eV": 0.68, "0 to 1.5 eV": 0.56}, "shares_at_the_fermi_level_percent": {"Ni 3d": 74, "Pt 5d": 11, "Mn 3d": 4, "the rest": 11}, "states_at_the_fermi_level_per_eV_per_atom_of_its_element": {"Mn 3d": 0.22, "Ni 3d": 0.89, "Pt 5d": 0.34}}, "ground_state": {"method": "r²SCAN", "program": "our DFT code", "energy_above_hull_meV_per_atom": 23, "magnetic_order": "ferromagnetic"}, "notes_on_the_results": {"notes": ["Within 1.5 eV of the Fermi level the density of states, per eV and atom and averaged over about 0.1 eV, is highest (2.39) at −1.30 eV. Within 1.5 eV of the Fermi level it is lowest (0.31) at the upper end of that range."]}, "run_times": {"this_property": ["Our DFT code, r²SCAN single point with density of states (16 atoms, 280 k-points, 1,638-point k-mesh for the density of states, spin-polarised): 4.6 min on 16 vCPUs (Intel Xeon)."]}}